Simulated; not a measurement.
{"formula": "LaScGe2", "space_group": "Pnma", "property": "relaxed structure and formation energy", "method": {"name": "r²SCAN", "program": "dft", "known_error": "On alloys and other crystals with few anions or none in our tests, it missed measured formation enthalpies by 0.05 eV per atom and volumes by 1.5% on average. Its competing phases and elements may have used any of our builds. Put on one zero, their energies agreed within 0.13 meV per atom in nine of ten, but about one magnetic run in fifty ended in another state."}, "notes": ["A learned potential took the relaxation's first steps, and DFT finished it. No distortion of lower symmetry was looked for, except any that an order of spins or orbitals brings, so the crystal may be unstable against one.", "The hull is built from a list of measured and predicted phases of these elements, in the same method. Most of those were relaxed by a learned potential and then loosely by DFT, which in a few left the potential's cell as it was.", "In our tests the cohesive energies of 22 transition metals missed by 0.4 eV per atom on average, and a compound carries its elements' errors in proportion.", "The states at the Fermi level are averaged over about 0.1 eV.", "A label such as Ge1 counts that element's sites, in the structure's order.", "The formation energy is relative to double hcp La, hcp Sc (ferromagnetic in r²SCAN, unlike the real metal; the moments lower that metal by about 40 meV per Sc atom) and diamond Ge.", "Our list of phases has no other structure of this formula, so none was compared."], "values": {"formation_energy_eV_per_atom": -0.859, "energy_above_hull_meV_per_atom": 78, "cohesive_energy_eV_per_atom": 4.79, "band_gap_eV": 0.0, "states_at_fermi_level_per_eV_per_atom": 0.6, "unenhanced_sommerfeld_coefficient_mJ_per_K2_per_mol_of_atoms": 1.4, "density_g_per_cm3": 5.83, "volume_Å3_per_atom": 23.42, "magnetic_order": "none", "dimensions_of_bonding": 3, "is_polar": false, "nearest_neighbours_Å": {"Ge–Ge": 2.62, "Sc–Ge": 2.7, "La–Ge": 3.15}, "neighbours": {"La": "9 Ge at 3.15 to 3.65 Å, 4 Sc (2 at 3.66 and 2 at 3.74 Å) and 2 La at 4.00 Å", "Sc": "5 Ge at 2.70 to 2.86 Å, 2 Sc at 3.15 Å and 4 La (2 at 3.66 and 2 at 3.74 Å)", "Ge1": "2 Ge at 2.62 Å, 2 Sc at 2.70 and 2.86 Å and 5 La (2 at 3.24, 2 at 3.29 and 1 at 3.65 Å)", "Ge2": "2 Ge at 2.62 Å, 3 Sc (1 at 2.75 and 2 at 2.82 Å) and 4 La (2 at 3.15, 1 at 3.40 and 1 at 3.58 Å)"}, "lowest_mixture_of_other_formulas": [{"formula": "La2Sc3Ge4", "space_group": "Pnma", "share_of_atoms": 0.643, "formation_energy_eV_per_atom": -0.978, "structure_is_by_analogy": true}, {"formula": "La3Ge5", "space_group": "Fdd2", "share_of_atoms": 0.286, "formation_energy_eV_per_atom": -0.855, "structure_is_from": "the Materials Project"}, {"formula": "ScGe", "space_group": "Cmcm", "share_of_atoms": 0.071, "formation_energy_eV_per_atom": -0.895, "structure_is_from": "the Materials Project"}], "energy_above_that_mixture_meV_per_atom": 78}, "structure": {"cell": {"a": 8.335, "b": 3.999, "c": 11.244}, "sites": [["La", "4c", 0.1294, 0.25, 0.1348], ["Sc", "4c", 0.4926, 0.25, 0.8917], ["Ge", "4c", 0.1669, 0.25, 0.8113], ["Ge", "4c", 0.2357, 0.25, 0.443]], "relaxed_in": "r²SCAN", "before_relaxation": {"source": "a calculated one from the Alexandria database", "space_group": "Pnma", "cell": {"a": 8.341, "b": 4.025, "c": 11.235}, "sites": [["La", "4c", 0.13, 0.25, 0.1354], ["Sc", "4c", 0.4909, 0.25, 0.8921], ["Ge", "4c", 0.1644, 0.25, 0.8112], ["Ge", "4c", 0.2369, 0.25, 0.4439]]}}, "notes_on_the_results": {"notes": ["No lower state came from starting with parallel or opposed spins."]}, "run_times": {"relaxation_and_ground_state": ["The learned potential PET-MAD, first guess at the structure, which DFT may not use (16 atoms): 14 s on 4 vCPUs (AMD EPYC).", "r²SCAN single point, 2 runs (16 atoms): 27 s (108 k-points, light settings) and 1.7 min (24 k-points, spin-polarised) on 4 vCPUs (Intel Xeon).", "r²SCAN single point, 9 runs: from 19 s (16 atoms, 264 k-points) to 46 s (16 atoms, 108 k-points, spin-polarised, light settings) on 16 vCPUs (Intel Xeon), summing to 5.1 min.", "r²SCAN relaxation (16 atoms, 120 k-points, 6 steps): 27 s on 16 vCPUs (Intel Xeon).", "r²SCAN single point with band energies (16 atoms, 120 k-points, bands at 134 k-points): 40 s on 16 vCPUs (Intel Xeon).", "Together these used 1.8 vCPU-hours."]}}